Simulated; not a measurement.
{"formula": "InAl7N8", "space_group": "Cm", "property": "surface energy and band edges", "of": {"face": "(1 1 0)", "terminations": ["InAl, with 2 N at 1.17 Å beneath it as cut", "2 Al, with N at 0.48 Å beneath it as cut"]}, "method": {"name": "r²SCAN on a slab, with HSE06 for the band edges that are marked so", "program": "dft", "known_error": "We haven't tested such a face's values against measurement."}, "notes": ["The surface stress is rough: in our test on one face of a metal, it went from 0.8 to 1.9 N/m with the mesh and the thickness.", "The cut breaks 11.0 Al–N (1.92 to 1.93 Å) and 5.5 In–N (2.08 to 2.11 Å) bonds per nm², for the two new faces together.", "The slab's two sides differ, so its energy and stress are their means, and any pair of numbers is in the order of the terminations.", "The slab is bare and stoichiometric. A learned potential (PET-OMat) chose its cut and starting positions, from which r²SCAN relaxed it, with its middle held. A reconstruction may have been missed.", "The remaining notes are on the crystal's structure and ground state.", "The gap in r²SCAN is typically 20 to 30% too narrow, by our tests."], "caution": "Some of these results are doubtful; see the notes after them.", "values": {"mean_surface_energy_J_per_m2": 2.79, "ionisation_energy_eV": null, "electron_affinity_eV": null, "mean_tensile_surface_stress_averaged_over_directions_N_per_m": 0.1, "outer_atoms_move_out_from_slab_middle_A": [{"In": 0.21, "Al": -0.65}, {"Al": -0.36}]}, "structure": {"cell": {"a": 10.17, "b": 6.314, "c": 7.463, "beta": 132.77}, "sites": [["In", "2a", 0, 0, 0], ["Al", "2a", 0.0872, 0, 0.6678], ["Al", "2a", 0.5007, 0, 0.0077], ["Al", "2a", 0.5767, 0, 0.6676], ["Al", "4b", 0.2497, 0.2528, 0.5039], ["Al", "4b", 0.3372, 0.2498, 0.1753], ["N", "2a", 0.2086, 0, 0.0022], ["N", "2a", 0.277, 0, 0.6696], ["N", "2a", 0.6919, 0, 0.0059], ["N", "2a", 0.7505, 0, 0.6437], ["N", "4b", 0.0273, 0.2674, 0.1858], ["N", "4b", 0.4389, 0.2528, 0.5055]], "relaxed_in": "r²SCAN", "starting_structure": "an ordered model of a disordered alloy, made by putting other elements into a structure from the Materials Project or the Crystallography Open Database and relaxing it with the learned potential PET-OMat", "slab": {"atoms": 80, "thickness_A": 24.1, "surface_cell": {"a": 5.99, "b": 6.32, "gamma": 74.6}}}, "ground_state": {"method": "r²SCAN", "program": "dft", "energy_above_hull_meV_per_atom": 46, "magnetic_order": "none"}, "notes_on_the_results": {"notes": ["Once relaxed, the slab seems to have an electric field inside, which tilts its levels from one face to the other. So its levels are unreliable, and aren't given as values.", "Relaxing forms new Al–N bonds of 1.91 Å in place of severed ones.", "It moves Al atoms by up to 1.1 Å, so the values are of a face that has rearranged, and may no longer end as it was cut.", "The slab has no gap, because its faces have states of their own or charge passes between them. Moments or a larger reconstruction could open a gap and lower the energy."]}, "run_times": {"this_property": ["The learned potential PET-OMat, first guess at the structure, which DFT may not use (16 atoms): 8 s on 4 vCPUs (AMD EPYC).", "The learned potential PET-OMat, screening and relaxations of candidate slabs, 4 runs (at most 128 atoms): from 80 s (1 face) to 6.4 min (14 faces) on 16 vCPUs, summing to 13 min.", "r²SCAN single point, 17 runs: from 11 s (64 atoms, 4 k-points, cell with vacuum) to 4.1 min (80 atoms, 90 k-points, cell with vacuum) on 16 vCPUs (AMD EPYC), summing to 19 min.", "r²SCAN single point, 6 runs: from 11 s (16 atoms, 80 k-points) to 18 s (32 atoms, 9 k-points, cell with vacuum) on 4 vCPUs (AMD EPYC), summing to 83 s.", "r²SCAN relaxation in a fixed cell, 7 runs (cell with vacuum): from 11 s (32 atoms, 9 k-points, 5 steps) to 2.4 min (80 atoms, 42 k-points, 5 steps) on 16 vCPUs (AMD EPYC), summing to 5.0 min.", "r²SCAN single point with band energies, 2 runs (cell with vacuum): 37 s (48 atoms, 16 k-points, bands at 24 k-points) and 58 s (96 atoms, 8 k-points, bands at 17 k-points) on 16 vCPUs (AMD EPYC).", "r²SCAN single point with band energies, 2 runs (16 atoms, bands at 1 k-point): 8 s (32 k-points) and 8 s (45 k-points) on 4 vCPUs (AMD EPYC).", "HSE06 single point (16 atoms, 32 k-points): 21 s on 16 vCPUs (Intel Xeon).", "HSE06 single point, 3 runs (cell with vacuum): from 2.2 min (32 atoms, 9 k-points) to 26 min (48 atoms, 16 k-points) on 16 vCPUs (AMD EPYC), summing to 38 min.", "Together these used 21 vCPU-hours.", "These runs were for 5 cuts of its faces together."]}}